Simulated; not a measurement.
{"formula": "ZnSiO3", "space_group": "C2/c", "property": "core-level binding energy in X-ray photoemission", "of": {"line": "Si 2p3/2"}, "method": {"name": "HSE06 without the valence electrons' spin–orbit coupling, with a core electron taken out of one atom in a supercell of 60 atoms, and the valence electrons relaxed (ΔSCF)", "program": "dft", "known_error": "In our tests without moments, this calculation in HSE06 missed 25 measured lines of B to Ti by 0.45 eV on average, mostly on the low side."}, "notes": ["The hole leaves the supercell charged. The DFT code adds 0.78 eV for its periodic images, with the electrons' permittivity of 3.0 to 3.2 that it gives in r²SCAN.", "Counted from the valence band's top, an energy tells as much of that top as of the atom's charge, and a spectrum that is counted from the Fermi level would lie higher.", "The energies are the calculation's own, with no measured line to set their scale. In the supercell, the DFT code's search for a lower state of the electrons was off. Satellites, vibrations and surfaces are left out.", "The remaining notes are on the crystal's structure and ground state.", "The measured crystal that matches it was made under high pressure, and may be only metastable at normal pressure.", "The gap in r²SCAN is typically 20 to 30% too narrow, by our tests."], "values": {"binding_energy_from_the_valence_band_top_eV": 98.65, "counted_from": "the valence band's top"}, "structure": {"cell": {"a": 9.8, "b": 9.205, "c": 5.294, "beta": 111.73}, "sites": [["Zn", "4e", 0, 0.109, 0.25], ["Zn", "4e", 0, 0.7661, 0.25], ["Si", "8f", 0.1976, 0.4154, 0.2334], ["O", "8f", 0.1207, 0.2606, 0.1253], ["O", "8f", 0.1231, 0.0865, 0.644], ["O", "8f", 0.1448, 0.4735, 0.4737]], "relaxed_in": "r²SCAN", "starting_structure": "a measured one from the Crystallography Open Database"}, "ground_state": {"method": "r²SCAN", "program": "dft", "energy_above_hull_meV_per_atom": 28, "magnetic_order": "none"}, "notes_on_the_results": {"notes": ["The same calculation in plain r²SCAN gives 101.35 eV. Part of that difference is the core's own, and alike in all of the element's crystals.", "The energies include +0.08 eV, by which a finer search of the k-points moves their zero in the ground state's own functional."]}, "run_times": {"this_property": ["HSE06 single point (20 atoms, 18 k-points): 26 s on 16 vCPUs (AMD EPYC).", "r²SCAN DFPT permittivity and Born charges with their ground state (20 atoms, 45 k-points, 96-point k-mesh for the field's response in a reduced basis): 3.2 min on 16 vCPUs (Intel Xeon).", "pydefect, image-charge correction: 1 s on 4 vCPUs (AMD EPYC).", "HSE06 ΔSCF core-level binding energy from a ground state and a spin-polarised core-hole run (60 atoms, 6 k-points): 12 min on 16 vCPUs (AMD EPYC).", "r²SCAN single point (20 atoms, 18 k-points): 3 s on 4 vCPUs (AMD EPYC).", "r²SCAN ΔSCF core-level binding energy from a ground state and a spin-polarised core-hole run (60 atoms, 6 k-points): 74 s on 16 vCPUs (AMD EPYC).", "Together these used 4.4 vCPU-hours."]}}